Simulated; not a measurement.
{"formula": "Sc2Ru5B2Sb", "space_group": "P4/mbm", "property": "relaxed structure and formation energy", "method": {"name": "r²SCAN", "program": "dft", "known_error": "On alloys and other crystals with few anions or none in our tests, it missed measured formation enthalpies by 0.05 eV per atom and volumes by 1.5% on average. Its competing phases and elements may have used any of our builds. Put on one zero, their energies agreed within 0.13 meV per atom in nine of ten, but about one magnetic run in fifty ended in another state."}, "notes": ["A learned potential took the relaxation's first steps, and DFT finished it. No distortion of lower symmetry was looked for, except any that an order of spins or orbitals brings, so the crystal may be unstable against one.", "The values with spin–orbit coupling rest on a further run, with no atom moved. All the others leave it out.", "The hull is built from a list of measured and predicted phases of these elements, in the same method. Most of those were relaxed by a learned potential and then loosely by DFT, which in a few left the potential's cell as it was.", "In our tests the cohesive energies of 22 transition metals missed by 0.4 eV per atom on average, and a compound carries its elements' errors in proportion.", "The states at the Fermi level are averaged over about 0.1 eV.", "A label such as Ru1 counts that element's sites, in the structure's order.", "Our list of phases has no other structure of this formula, so none was compared."], "values": {"formation_energy_eV_per_atom": -0.605, "energy_above_hull_meV_per_atom": 33, "cohesive_energy_eV_per_atom": 6.05, "band_gap_eV": 0.0, "states_at_fermi_level_per_eV_per_atom": 0.53, "unenhanced_sommerfeld_coefficient_mJ_per_K2_per_mol_of_atoms": 1.26, "density_g_per_cm3": 8.96, "volume_Å3_per_atom": 13.69, "magnetic_order": "none", "formation_energy_with_spin_orbit_eV_per_atom": -0.603, "band_gap_with_spin_orbit_eV": 0.0, "states_at_fermi_level_with_spin_orbit_per_eV_per_atom": 0.54, "dimensions_of_bonding": 3, "is_polar": false, "nearest_neighbours_Å": {"Ru–B": 2.2, "Ru–Sb": 2.67, "Sc–B": 2.75}, "neighbours": {"Sc": "3 B (1 at 2.75 and 2 at 2.83 Å), 10 Ru (2 at 2.78, 4 at 2.88 and 4 at 2.96 Å) and 2 Sc at 3.06 Å", "Ru1": "4 B at 2.23 Å, 6 Ru (4 at 2.74 and 2 at 3.06 Å) and 4 Sc at 2.78 Å", "Ru2": "2 B at 2.20 Å (88° apart), 2 Sb at 2.67 Å, 6 Ru at 2.74 to 3.09 Å and 4 Sc (2 at 2.88 and 2 at 2.96 Å)", "B": "6 Ru (4 at 2.20 and 2 at 2.23 Å) and 3 Sc (1 at 2.75 and 2 at 2.83 Å)", "Sb": "8 Ru at 2.67 Å and 2 Sb at 3.06 Å"}, "shortest_distances_of_other_pairs_Å": {"Sc–Sb": 3.5}, "lowest_mixture_of_other_formulas": [{"formula": "Sc2Ru5B4", "space_group": "Pbam", "share_of_atoms": 0.55, "formation_energy_eV_per_atom": -0.683, "structure_is_from": "the Materials Project"}, {"formula": "ScRu2Sb", "space_group": "Fm-3m", "share_of_atoms": 0.4, "formation_energy_eV_per_atom": -0.658, "structure_is_from": "the Materials Project"}, {"formula": "Ru", "share_of_atoms": 0.05}], "energy_above_that_mixture_meV_per_atom": 33}, "structure": {"cell": {"a": 9.462, "c": 3.059}, "sites": [["Sc", "4g", 0.1738, 0.6738, 0], ["Ru", "2c", 0, 0.5, 0.5], ["Ru", "8j", 0.0724, 0.2196, 0.5], ["B", "4g", 0.3792, 0.8792, 0], ["Sb", "2a", 0, 0, 0]], "relaxed_in": "r²SCAN", "before_relaxation": {"source": "a calculated one from the Alexandria database", "space_group": "P4/mbm", "cell": {"a": 9.532, "c": 3.077}, "sites": [["Sc", "4g", 0.1743, 0.6743, 0], ["Ru", "2c", 0, 0.5, 0.5], ["Ru", "8j", 0.0718, 0.22, 0.5], ["B", "4g", 0.3789, 0.8789, 0], ["Sb", "2a", 0, 0, 0]]}}, "notes_on_the_results": {"notes": ["The formation energy is relative to hcp Sc (ferromagnetic in r²SCAN, unlike the real metal; the moments lower that metal by about 40 meV per Sc atom), hcp Ru, α-rhombohedral B and rhombohedral Sb.", "No lower state came from starting with parallel spins."]}, "run_times": {"relaxation_and_ground_state": ["The learned potential PET-MAD, first guess at the structure, which DFT may not use (20 atoms): 9 s on 4 vCPUs (Intel Xeon).", "r²SCAN single point, 4 runs (20 atoms): from 12 s (112 k-points, light settings) to 25 s (112 k-points, spin-polarised, light settings) on 4 vCPUs (AMD EPYC), summing to 81 s.", "r²SCAN single point (20 atoms, 324 k-points): 12 s on 16 vCPUs (AMD EPYC).", "r²SCAN relaxation, 2 runs (20 atoms): 12 s (144 k-points, 5 steps) and 39 s (324 k-points, 4 steps) on 16 vCPUs.", "r²SCAN single point with band energies (20 atoms, 162 k-points, bands at 114 k-points): 20 s on 16 vCPUs (AMD EPYC).", "r²SCAN single point with density of states (20 atoms, 90 k-points, 720-point k-mesh for the density of states): 10 s on 16 vCPUs (AMD EPYC).", "r²SCAN+SOC single point with density of states (20 atoms, 90 k-points, 720-point k-mesh for the density of states): 68 s on 16 vCPUs (Intel Xeon).", "Together these used 49 vCPU-minutes."]}}